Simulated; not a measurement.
{"series": "X• + H₂ → X–H + H (X is the site's own atom), at the dangling bond that H104 leaves in a stack of HfO₂/SiO₂ on Si(001), and in stacks of the same bonding, by the channel's share of Ge", "what_changes": "the channel's share of Ge", "about": "These values are gathered from the members' own records, and the series may have further members that aren't given here. A pair of members is compared in the methods that have both. The methods disagree on it if two put it in opposite orders, each by more than any stated margin, and it's otherwise too close to tell if one is within that margin. Signs are counted likewise. A percentage is null where the mean size is within the margin. Agreement between methods doesn't show that they're right.", "quantities": [{"quantity": "the barrier from the start, in eV", "methods_and_checks": ["Plane-wave PAW DFT, with waves that fade out about a cutoff of 510 eV and end at 561, the one k-point (¼, ¼, ¼) and 0.01 eV of Gaussian smearing. A learned potential proposed each route, and r²SCAN and HSE06 each relaxed its ends and its elastic band, unless a member's note says otherwise. The other hybrids are single points on HSE06's path, and the other functionals on r²SCAN's. Each member has its own lowest route, so the partner atoms can differ, as well as what the series changes. A route has a start and an end. Each is this route's own local minimum, with the reactants or the products side by side, and their lowest form can lie well under it. A site alone was relaxed once from the clean stack's structure, with no search for lower forms. Against 10 measured activation energies of H₂'s reaction with dangling bonds and of the H's loss, with zero-point terms, HSE06 was 0.35 eV off on average (16% of their size). That missed our marks, but beat predicting no change between like cases. The others' mean misses were: HISS 0.36 eV (17%), r²SCAN 0.39 eV (18%). At the Si and Ge of a channel, its barriers counted from H₂ in the gas were on average 0.33 eV too low (21%), and its energies to free an H atom 0.48 eV too high (18%). Some of the measured barriers count from H₂ dissolved in the oxide, which could move that first error by 0.1 eV (6%) either way. Those are all in Si, SiGe, SiC or SiO₂, and no other material's, passivant's or step's energy was checked."], "members": [{"member": "25%: a dangling bond on Si, backed by two Si and one Ge, with Si₀.₇₅Ge₀.₂₅", "note": "In HSE06 and r²SCAN the H that is given off ends bonded to Hf140, and not as a free atom. In r²SCAN the top still has the end's bonds unstretched. They change between other images, where a top of their own wasn't climbed, and could be higher. The two paths differ in whether Hf140–O286 and Hf239–O286 change, so some of the functionals' spread may come from that.", "HSE06": 1.36, "HISS": 1.33, "LC-ωPBE": 1.24, "r²SCAN": 1.4, "r²SCAN+rVV10": 1.4, "RPBE": 1.43}, {"member": "50%: a dangling bond on Si, backed by two Si and one Ge, with Si₀.₅Ge₀.₅", "note": "In HSE06 and r²SCAN the step between the relaxed ends differs from its name, as Ge87–Si93 also breaks. In HSE06 and r²SCAN the H that is given off ends bonded to Si93, and not as a free atom.", "HSE06": 1.44, "HISS": 1.54, "LC-ωPBE": 1.5, "r²SCAN": 1.45, "r²SCAN+rVV10": 1.45, "RPBE": 1.41}], "agreement": {"margin": 0.05, "all methods": {"on_each_member's_sign": {"agree": 2, "disagree": 0}, "on_each_pair's_order": {"agree": 0, "disagree": 0, "too_close_to_tell": 1}}, "HISS against HSE06": {"on_each_member's_sign": {"agree": 2, "disagree": 0}, "on_each_pair's_order": {"agree": 1, "disagree": 0}, "mean_difference": 0.035, "mean_absolute_difference_as_percent_of_the_mean_size": 4.6, "mean_absolute_difference_in_changes_between_members_as_percent_of_their_mean_size": 162.5}, "LC-ωPBE against HSE06": {"on_each_member's_sign": {"agree": 2, "disagree": 0}, "on_each_pair's_order": {"agree": 1, "disagree": 0}, "mean_difference": -0.03, "mean_absolute_difference_as_percent_of_the_mean_size": 6.4, "mean_absolute_difference_in_changes_between_members_as_percent_of_their_mean_size": 225.0}, "r²SCAN against HSE06": {"on_each_member's_sign": {"agree": 2, "disagree": 0}, "on_each_pair's_order": {"agree": 0, "disagree": 0, "too_close_to_tell": 1}, "mean_difference": 0.025, "mean_absolute_difference_as_percent_of_the_mean_size": 1.8, "mean_absolute_difference_in_changes_between_members_as_percent_of_their_mean_size": 37.5}, "r²SCAN+rVV10 against HSE06": {"on_each_member's_sign": {"agree": 2, "disagree": 0}, "on_each_pair's_order": {"agree": 0, "disagree": 0, "too_close_to_tell": 1}, "mean_difference": 0.025, "mean_absolute_difference_as_percent_of_the_mean_size": 1.8, "mean_absolute_difference_in_changes_between_members_as_percent_of_their_mean_size": 37.5}, "RPBE against HSE06": {"on_each_member's_sign": {"agree": 2, "disagree": 0}, "on_each_pair's_order": {"agree": 0, "disagree": 0, "too_close_to_tell": 1}, "mean_difference": 0.02, "mean_absolute_difference_as_percent_of_the_mean_size": 3.6, "mean_absolute_difference_in_changes_between_members_as_percent_of_their_mean_size": 125.0}}}, {"quantity": "the top's height over the separated reactants, with the site neutral, any molecule in the gas and any carrier at the band edge of the material that each member names, in eV", "methods_and_checks": ["Plane-wave PAW DFT, with waves that fade out about a cutoff of 510 eV and end at 561, the one k-point (¼, ¼, ¼) and 0.01 eV of Gaussian smearing. A learned potential proposed each route, and r²SCAN and HSE06 each relaxed its ends and its elastic band, unless a member's note says otherwise. The other hybrids are single points on HSE06's path, and the other functionals on r²SCAN's. Each member has its own lowest route, so the partner atoms can differ, as well as what the series changes. A route has a start and an end. Each is this route's own local minimum, with the reactants or the products side by side, and their lowest form can lie well under it. A site alone was relaxed once from the clean stack's structure, with no search for lower forms. Against 10 measured activation energies of H₂'s reaction with dangling bonds and of the H's loss, with zero-point terms, HSE06 was 0.35 eV off on average (16% of their size). That missed our marks, but beat predicting no change between like cases. The others' mean misses were: HISS 0.36 eV (17%), r²SCAN 0.39 eV (18%). At the Si and Ge of a channel, its barriers counted from H₂ in the gas were on average 0.33 eV too low (21%), and its energies to free an H atom 0.48 eV too high (18%). Some of the measured barriers count from H₂ dissolved in the oxide, which could move that first error by 0.1 eV (6%) either way. Those are all in Si, SiGe, SiC or SiO₂, and no other material's, passivant's or step's energy was checked."], "members": [{"member": "25%: a dangling bond on Si, backed by two Si and one Ge, with Si₀.₇₅Ge₀.₂₅", "note": "In HSE06 and r²SCAN the H that is given off ends bonded to Hf140, and not as a free atom. In r²SCAN the top still has the end's bonds unstretched. They change between other images, where a top of their own wasn't climbed, and could be higher. The two paths differ in whether Hf140–O286 and Hf239–O286 change, so some of the functionals' spread may come from that.", "HSE06": 1.16, "HISS": 1.08, "LC-ωPBE": 1.05, "r²SCAN": 1.14, "r²SCAN+rVV10": 1.04, "RPBE": 1.43}, {"member": "50%: a dangling bond on Si, backed by two Si and one Ge, with Si₀.₅Ge₀.₅", "note": "In HSE06 and r²SCAN the step between the relaxed ends differs from its name, as Ge87–Si93 also breaks. In HSE06 and r²SCAN the H that is given off ends bonded to Si93, and not as a free atom.", "HSE06": 1.23, "HISS": 1.29, "LC-ωPBE": 1.31, "r²SCAN": 1.19, "r²SCAN+rVV10": 1.1, "RPBE": 1.41}], "agreement": {"margin": 0.05, "all methods": {"on_each_member's_sign": {"agree": 2, "disagree": 0}, "on_each_pair's_order": {"agree": 0, "disagree": 0, "too_close_to_tell": 1}}, "HISS against HSE06": {"on_each_member's_sign": {"agree": 2, "disagree": 0}, "on_each_pair's_order": {"agree": 1, "disagree": 0}, "mean_difference": -0.01, "mean_absolute_difference_as_percent_of_the_mean_size": 5.9, "mean_absolute_difference_in_changes_between_members_as_percent_of_their_mean_size": 200.0}, "LC-ωPBE against HSE06": {"on_each_member's_sign": {"agree": 2, "disagree": 0}, "on_each_pair's_order": {"agree": 1, "disagree": 0}, "mean_difference": -0.015, "mean_absolute_difference_as_percent_of_the_mean_size": 7.9, "mean_absolute_difference_in_changes_between_members_as_percent_of_their_mean_size": 271.4}, "r²SCAN against HSE06": {"on_each_member's_sign": {"agree": 2, "disagree": 0}, "on_each_pair's_order": {"agree": 0, "disagree": 0, "too_close_to_tell": 1}, "mean_difference": -0.03, "mean_absolute_difference_as_percent_of_the_mean_size": 2.5, "mean_absolute_difference_in_changes_between_members_as_percent_of_their_mean_size": 28.6}, "r²SCAN+rVV10 against HSE06": {"on_each_member's_sign": {"agree": 2, "disagree": 0}, "on_each_pair's_order": {"agree": 1, "disagree": 0}, "mean_difference": -0.125, "mean_absolute_difference_as_percent_of_the_mean_size": 10.5, "mean_absolute_difference_in_changes_between_members_as_percent_of_their_mean_size": 14.3}, "RPBE against HSE06": {"on_each_member's_sign": {"agree": 2, "disagree": 0}, "on_each_pair's_order": {"agree": 0, "disagree": 0, "too_close_to_tell": 1}, "mean_difference": 0.225, "mean_absolute_difference_as_percent_of_the_mean_size": 18.8, "mean_absolute_difference_in_changes_between_members_as_percent_of_their_mean_size": 128.6}}}, {"quantity": "the reaction energy between the separated reactants and products, in eV", "methods_and_checks": ["Plane-wave PAW DFT, with waves that fade out about a cutoff of 510 eV and end at 561, the one k-point (¼, ¼, ¼) and 0.01 eV of Gaussian smearing. A learned potential proposed each route, and r²SCAN and HSE06 each relaxed its ends and its elastic band, unless a member's note says otherwise. The other hybrids are single points on HSE06's path, and the other functionals on r²SCAN's. Each member has its own lowest route, so the partner atoms can differ, as well as what the series changes. A route has a start and an end. Each is this route's own local minimum, with the reactants or the products side by side, and their lowest form can lie well under it. A site alone was relaxed once from the clean stack's structure, with no search for lower forms. Against 10 measured activation energies of H₂'s reaction with dangling bonds and of the H's loss, with zero-point terms, HSE06 was 0.35 eV off on average (16% of their size). That missed our marks, but beat predicting no change between like cases. The others' mean misses were: HISS 0.36 eV (17%), r²SCAN 0.39 eV (18%). At the Si and Ge of a channel, its barriers counted from H₂ in the gas were on average 0.33 eV too low (21%), and its energies to free an H atom 0.48 eV too high (18%). Some of the measured barriers count from H₂ dissolved in the oxide, which could move that first error by 0.1 eV (6%) either way. Those are all in Si, SiGe, SiC or SiO₂, and no other material's, passivant's or step's energy was checked."], "members": [{"member": "25%: a dangling bond on Si, backed by two Si and one Ge, with Si₀.₇₅Ge₀.₂₅", "note": "In HSE06 and r²SCAN the H that is given off ends bonded to Hf140, and not as a free atom. In r²SCAN the top still has the end's bonds unstretched. They change between other images, where a top of their own wasn't climbed, and could be higher. The two paths differ in whether Hf140–O286 and Hf239–O286 change, so some of the functionals' spread may come from that.", "HSE06": 1.07, "HISS": 1.0, "LC-ωPBE": 0.93, "r²SCAN": 1.2, "r²SCAN+rVV10": 1.18, "RPBE": 1.26}, {"member": "50%: a dangling bond on Si, backed by two Si and one Ge, with Si₀.₅Ge₀.₅", "note": "In HSE06 and r²SCAN the step between the relaxed ends differs from its name, as Ge87–Si93 also breaks. In HSE06 and r²SCAN the H that is given off ends bonded to Si93, and not as a free atom.", "HSE06": 1.07, "HISS": 1.01, "LC-ωPBE": 0.93, "r²SCAN": 1.2, "r²SCAN+rVV10": 1.18, "RPBE": 1.27}], "agreement": {"margin": 0.05, "all methods": {"on_each_member's_sign": {"agree": 2, "disagree": 0}, "on_each_pair's_order": {"agree": 0, "disagree": 0, "too_close_to_tell": 1}}, "HISS against HSE06": {"on_each_member's_sign": {"agree": 2, "disagree": 0}, "on_each_pair's_order": {"agree": 0, "disagree": 0, "too_close_to_tell": 1}, "mean_difference": -0.065, "mean_absolute_difference_as_percent_of_the_mean_size": 6.1, "mean_absolute_difference_in_changes_between_members_as_percent_of_their_mean_size": null}, "LC-ωPBE against HSE06": {"on_each_member's_sign": {"agree": 2, "disagree": 0}, "on_each_pair's_order": {"agree": 0, "disagree": 0, "too_close_to_tell": 1}, "mean_difference": -0.14, "mean_absolute_difference_as_percent_of_the_mean_size": 13.1, "mean_absolute_difference_in_changes_between_members_as_percent_of_their_mean_size": null}, "r²SCAN against HSE06": {"on_each_member's_sign": {"agree": 2, "disagree": 0}, "on_each_pair's_order": {"agree": 0, "disagree": 0, "too_close_to_tell": 1}, "mean_difference": 0.13, "mean_absolute_difference_as_percent_of_the_mean_size": 12.1, "mean_absolute_difference_in_changes_between_members_as_percent_of_their_mean_size": null}, "r²SCAN+rVV10 against HSE06": {"on_each_member's_sign": {"agree": 2, "disagree": 0}, "on_each_pair's_order": {"agree": 0, "disagree": 0, "too_close_to_tell": 1}, "mean_difference": 0.11, "mean_absolute_difference_as_percent_of_the_mean_size": 10.3, "mean_absolute_difference_in_changes_between_members_as_percent_of_their_mean_size": null}, "RPBE against HSE06": {"on_each_member's_sign": {"agree": 2, "disagree": 0}, "on_each_pair's_order": {"agree": 0, "disagree": 0, "too_close_to_tell": 1}, "mean_difference": 0.195, "mean_absolute_difference_as_percent_of_the_mean_size": 18.2, "mean_absolute_difference_in_changes_between_members_as_percent_of_their_mean_size": null}}}]}